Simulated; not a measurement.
{"formula": "MgRuSn4", "space_group": "I4/mcm", "property": "optical response and colour of a metal", "method": {"name": "r²SCAN", "program": "dft", "known_error": "In our tests on 21 metals, its reflectance near 633 nm missed the measured one by 4 percentage points in the median, but by 19 to 28 in copper, TiN and AuAl₂, and in an earlier test by 38 in VN."}, "notes": ["The spectrum is that of independent particles, without local fields or spin–orbit coupling. The free electrons' damping isn't calculated, but taken as 0.1 eV. The transitions between bands are smeared by 0.1 eV, and their lifetimes, which would smooth peaks and dips, are left out.", "A reflectance is a flat surface's at normal incidence, and the colour is that of its mirror reflection in daylight. They and ε are means over polarisations. The film is free-standing and has that mean ε, and the sunlight is AM1.5G. The sphere is far smaller than the wavelength, and a value for a range is a mean over photon energy. The dip is the lowest clear local minimum from 390 to 750 nm, and its place is only rough.", "The lowest plasmon is taken as the first energy at which ε₁ rises through zero with an ε₂ under 2, or under 5 if that zero is sharp. The strongest peak of energy loss can lie far higher. Over 8 eV ε₁ often grazes zero, so the plasmon can be many eV wide, and another zero could have counted. Its energy hasn't been tested against measurement."], "values": {"unscreened_plasma_energy_of_free_electrons_eV": 2.65, "least_unscreened_plasma_energy_over_polarisations_eV": 1.75, "polarisation_of_plasmon_and_onset": "along c", "lowest_plasmon_eV": 15.24, "interband_onset_eV": null, "reflectance_percent": {"450 nm": 55, "550 nm": 59, "633 nm": 60, "650 nm": 60}, "permittivity_at_633_nm": {"ε1": 9.7, "ε2": 29}, "dip_in_reflectance": {"wavelength_nm": 440, "reflectance_percent": 55}, "interband_ε2": {"0.5 eV": 12, "0.75 eV": 19, "1 eV": 24, "1.25 eV": 34, "1.5 eV": 36, "2 eV": 28, "3 eV": 26, "5 eV": 9.7}, "colour_CIELAB": {"L*": 81, "a*": 0, "b*": 3, "C*": 3}, "sunlight_absorbed_by_an_opaque_piece_percent": 42, "daylight_through_a_10_nm_film_percent": 15, "width_of_hyperbolic_range_eV": 0.07, "absorption_of_a_small_sphere_in_water_um2_per_um3": {"400 to 700 nm": 9.0, "700 to 1350 nm": 2.0}, "mean_interband_ε2_from_800_to_2500_nm": 26}, "structure": {"cell": {"a": 6.779, "c": 11.3}, "sites": [["Mg", "4c", 0, 0, 0], ["Ru", "4a", 0, 0, 0.25], ["Sn", "16l", 0.1546, 0.6546, 0.1398]], "relaxed_in": "r²SCAN", "starting_structure": "a measured one from the Crystallography Open Database"}, "ground_state": {"method": "r²SCAN", "program": "dft", "energy_above_hull_meV_per_atom": 0, "magnetic_order": "none"}, "notes_on_the_results": {"notes": ["The free electrons' plasma energy is 2.65 eV (1.7 across c and 3.9 along c). The plasmon is given for light polarised along c, where the crystal conducts best. That polarisation's ε₁ first rises through zero at 0.60 eV, but with an ε₂ of 32 that is too damped to count as a plasmon. The lowest zero that is sharp, or has little loss, is the plasmon at 15.24 eV.", "Up to 8 eV, the mean ε₂ of the transitions between bands has a local peak of 36 at 1.4 eV. For light polarised along c, the ε₂ of the transitions between bands is already over 1 at 0.3 eV, the lowest energy that is looked at, so no onset is given. A clear window, in which it stays under 1 just above the plasmon, is looked for only where the plasmon lies under 5 eV.", "At 633 nm, by axis, ε is 22 + 31i across c and −14 + 26i along c. Depending on the polarisation, it reflects 56% across c and 69% along c, a contrast of 13 points.", "The absorption of a small sphere of it in water has no strong, clear peak between 0.5 and 5 eV, but rises to 43 μm² per μm³ by 5 eV. The sphere's plasmon needs ε₁ near −3.5 and a small ε₂.", "From 0.42 eV to 0.49 eV the crystal is hyperbolic: ε₁ is negative for one polarisation and positive for another, and in both larger in size than ε₂. The loss matters least at 0.45 eV, where ε is 16 + 11i across c and −55 + 38i along c. Its lower end is set by the positive ε₁, where ε is 12 + 13i across c. Its upper end is set by the negative ε₁, where ε is −31 + 33i along c."]}, "run_times": {"this_property": ["r²SCAN single point with independent-particle optics (12 atoms, 245 k-points, 84 empty bands): 31 min on 4 vCPUs (AMD EPYC)."]}}